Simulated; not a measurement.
{"material": "amorphous SiO₂/largely crystalline HfO₂ with an oxide layer of 75% Ba and 25% Tb", "family": "dipole layers between amorphous silica and largely crystalline hafnia", "design": {"dopant": "Tb", "codopant": "Ba", "share": 75}, "added_cations_1e14_per_cm2": {"Ba": 5.44, "Tb": 1.81}, "method": "Learned potentials made this structure. NEP89 quenched the two films, and PET-MAD relaxed them, and then, with every mass set to 25 u, melted the middle of the stack at 5000 K, held it at 3200 K for 4.5 ps, cooled it to 1400 K in 9 ps and then to 100 K, and relaxed it. r²SCAN in our DFT code at 500 eV (PAW, Γ point, dipole correction) then relaxed it for up to 12 steps, towards 0.12 eV/Å. Atoms tagged 0 stayed where the potentials put them, and those tagged 2 moved as one body. The undoped stacks' and crystalline oxides' values were calculated beforehand in our DFT code, with the same PAW files. A threshold shift is the vacuum step of a blank, which is the same stack with a layer of HfO₂, less this stack's. The learned potential is poor for open 4f shells, so it melted Y in place of Tb, and only the DFT relaxation tells the two apart. There Tb is trivalent, with its 4f electrons held in the core, so their levels are left out of the gap.", "check_against_measurements": "This method missed its check: for six elements, differences between mean shifts were 0.32 V off, where 0.25 was allowed and predicting no change gives 0.44. That supports a large change's direction, and not its size. The other quantities are unchecked. No measured shift was compared for Ba. No measured shift was compared for Tb.", "limits": "There is no silicon channel, gate metal or fixed charge, and the layer was put at the interface by hand. The potentials have no explicit long-range electrostatics. PET-MAD's energies favour large dipoles more than r²SCAN's do, so it probably exaggerates differences between layers. The slab's free faces can set its gap. The melt's height is fixed by an assumed volume for each oxide, which the added thickness mostly repeats.", "note": "This is one small glass. Its step scatters from glass to glass by 0.6 to 1.2 V, depending on the layer, so only the mean of many is a prediction. A state's shares are as our DFT code divides it among the atoms, and another division would give other shares.", "caution": "Some of these results are doubtful; see the notes after them.", "zero_of_the_shifts": "The blank only adds HfO₂ to HfO₂, which should shift nothing, yet its vacuum step lies 0.26 ± 0.05 V from that of the stack with no layer, for an unknown cause. So the zero of these shifts is unsure by about that much, and those from the blank were mostly more negative than the measured ones.", "threshold_shift_of_all_cells_V": {"mean": -1.059, "standard_error": 0.084, "cells": 127, "mean_from_the_stack_with_no_layer": -0.798}, "r2SCAN": {"vacuum_step_hafnia_less_silica_eV": -0.226, "slab_gap_eV": 4.075, "highest_filled_state_shares": {"O": 0.94, "Si": 0.0, "Hf": 0.04, "Ba": 0.01, "Tb": 0.01}, "lowest_empty_state_shares": {"O": 0.7, "Si": 0.19, "Hf": 0.04, "Ba": 0.06, "Tb": 0.01}, "threshold_shift_V": -1.318, "largest_force_left_eV_per_angstrom": 0.052, "dopants": {"Ba": {"effective_coordination_number": 5.55, "oxygen_bond_angstrom": 2.7, "share_of_its_oxygens_on_Si": 0.32, "share_of_its_oxygens_on_Hf": 0.64}, "Tb": {"effective_coordination_number": 5.22, "oxygen_bond_angstrom": 2.252, "share_of_its_oxygens_on_Si": 0.36, "share_of_its_oxygens_on_Hf": 0.55}}, "Si_O_Si_bridges": 45, "oxygens_on_one_Si": 6, "O_O_bonds": 0}, "structure_from_the_learned_potentials": {"cell_angstrom": [10.5, 10.5, 30.0], "elements": "O Si Si Si O O O Si O O O O O O O Si O O Si Si O O Si O O Si O O Si O Si O Si O Si O O O Si O O O O O Si Si O O O Si O O O O Si O O Si O O O O O Si O Si O Si Si Si O O O O O Hf O Hf O O Hf Hf Hf Hf Hf O O O Hf O O O O Hf O Hf O O O O O O O O O O O O O Hf O Hf Hf O Hf Hf O O O O Hf Hf O O O Hf O O Hf O Hf Hf Hf O O O Hf O O O O Hf O O O O Ba Ba Tb O O Ba Ba Tb O O Ba O O Ba O", "tags": "11101010011010101100010010001110100001111110111101101010100001010011101011112111111121212122222122121222122212212221111121112221112222112212212111111111111111111", "positions_angstrom": [[0.47, 9.586, 12.059], [7.181, 9.418, 10.633], [1.633, 9.627, 10.92], [6.634, 8.382, 7.662], [6.063, 1.727, 13.125], [3.826, 2.789, 8.977], [8.75, 9.15, 10.866], [9.465, 2.589, 8.43], [0.504, 2.255, 7.966], [6.846, 6.474, 13.567], [1.482, 8.355, 9.919], [0.215, 10.23, 7.924], [6.403, 8.572, 11.755], [9.564, 5.928, 6.242], [7.018, 0.475, 11.091], [0.152, 10.073, 6.288], [3.751, 2.174, 14.245], [5.068, 3.764, 11.077], [8.408, 1.641, 5.993], [4.251, 2.934, 7.437], [5.741, 6.997, 7.664], [7.947, 10.453, 13.619], [5.97, 5.375, 7.585], [7.142, 5.053, 6.521], [5.841, 6.178, 11.167], [5.689, 0.572, 6.255], [8.088, 7.968, 7.119], [10.138, 7.206, 8.553], [8.978, 3.253, 11.347], [1.793, 5.376, 12.785], [6.269, 4.746, 10.608], [8.391, 1.663, 7.628], [3.778, 2.867, 10.611], [6.766, 9.087, 9.104], [2.854, 0.858, 6.301], [1.548, 0.157, 5.629], [4.211, 0.313, 5.585], [1.416, 0.546, 10.126], [0.502, 7.055, 9.906], [8.592, 2.171, 12.502], [4.446, 7.532, 13.025], [9.862, 10.122, 15.471], [2.344, 3.492, 11.007], [4.683, 4.481, 7.138], [8.703, 9.392, 14.62], [3.587, 8.947, 13.193], [2.587, 8.54, 14.375], [9.259, 2.402, 10.005], [3.076, 2.492, 6.376], [4.452, 1.304, 13.115], [1.226, 5.619, 10.092], [6.43, 4.784, 9.021], [10.146, 7.121, 11.309], [9.149, 4.119, 8.033], [5.97, 7.176, 12.458], [2.651, 0.53, 7.911], [2.991, 9.383, 11.734], [9.586, 7.378, 7.02], [9.504, 0.503, 5.595], [8.792, 3.213, 5.594], [6.974, 1.133, 5.404], [3.947, 1.544, 11.557], [6.045, 9.573, 6.749], [7.414, 1.034, 12.573], [5.433, 1.809, 7.292], [8.686, 4.574, 6.54], [10.432, 3.936, 16.419], [9.739, 8.537, 11.979], [1.322, 4.674, 11.445], [1.196, 0.878, 8.545], [7.684, 4.238, 11.242], [10.424, 8.464, 6.122], [8.143, 2.56, 20.998], [10.389, 3.529, 18.909], [2.455, 3.541, 18.386], [6.623, 4.497, 20.524], [10.164, 1.331, 22.78], [3.015, 6.848, 20.12], [4.735, 7.81, 20.973], [5.166, 2.675, 20.908], [1.053, 1.767, 18.755], [0.018, 4.494, 20.612], [8.605, 6.716, 19.045], [6.576, 8.594, 20.381], [6.664, 5.11, 24.169], [4.21, 5.289, 15.525], [4.915, 9.062, 24.533], [9.59, 1.444, 17.818], [4.915, 7.694, 23.063], [1.917, 5.201, 20.657], [3.159, 3.859, 22.583], [6.663, 6.578, 22.774], [10.167, 3.859, 22.586], [10.163, 5.108, 24.172], [3.161, 1.33, 22.778], [8.624, 3.335, 17.492], [4.91, 3.812, 24.534], [1.416, 9.058, 24.535], [6.653, 6.411, 19.81], [10.162, 6.578, 22.779], [1.324, 2.724, 20.928], [1.415, 3.812, 24.546], [1.412, 1.001, 24.595], [8.413, 1.005, 24.594], [1.832, 1.054, 17.081], [8.41, 6.256, 24.592], [6.67, 3.857, 22.586], [4.914, 1.003, 24.587], [4.493, 5.098, 20.122], [4.914, 2.444, 23.062], [6.671, 9.107, 22.58], [10.054, 9.315, 20.454], [1.413, 7.693, 23.06], [1.412, 6.255, 24.593], [8.414, 7.695, 23.061], [1.176, 5.076, 17.664], [5.387, 10.354, 20.429], [0.06, 6.032, 19.027], [8.236, 5.526, 17.496], [1.405, 7.96, 20.939], [10.163, 10.355, 24.166], [3.335, 10.117, 20.461], [8.195, 10.318, 20.17], [6.914, 3.418, 18.868], [3.165, 6.579, 22.778], [6.666, 10.358, 24.165], [10.166, 9.108, 22.579], [7.112, 8.374, 18.478], [6.8, 1.404, 20.001], [8.496, 7.881, 20.954], [1.413, 2.446, 23.069], [8.415, 2.448, 23.067], [3.162, 10.355, 24.165], [8.418, 3.813, 24.544], [1.012, 0.07, 19.94], [8.619, 5.181, 20.527], [3.162, 5.107, 24.17], [6.667, 1.329, 22.775], [3.261, 8.837, 19.061], [4.915, 6.255, 24.596], [8.417, 9.062, 24.536], [3.24, 3.499, 20.354], [3.163, 9.107, 22.578], [9.776, 8.563, 18.615], [7.766, 3.274, 15.779], [4.513, 10.228, 13.541], [9.103, 5.948, 15.051], [4.298, 1.89, 17.03], [2.682, 6.284, 14.504], [3.207, 1.418, 19.584], [1.115, 6.326, 16.032], [1.506, 8.821, 17.054], [0.515, 1.86, 15.007], [8.284, 10.047, 17.542], [9.27, 8.28, 13.504], [6.658, 0.925, 18.069], [5.398, 6.412, 17.466], [2.76, 6.387, 18.222], [10.327, 4.019, 11.782], [5.931, 4.106, 14.196], [7.799, 8.668, 15.716]]}, "structure_after_r2SCAN": {"cell_angstrom": [10.5, 10.5, 30.0], "elements": "O Si Si Si O O O Si O O O O O O O Si O O Si Si O O Si O O Si O O Si O Si O Si O Si O O O Si O O O O O Si Si O O O Si O O O O Si O O Si O O O O O Si O Si O Si Si Si O O O O O Hf O Hf O O Hf Hf Hf Hf Hf O O O Hf O O O O Hf O Hf O O O O O O O O O O O O O Hf O Hf Hf O Hf Hf O O O O Hf Hf O O O Hf O O Hf O Hf Hf Hf O O O Hf O O O O Hf O O O O Ba Ba Tb O O Ba Ba Tb O O Ba O O Ba O", "tags": "11101010011010101100010010001110100001111110111101101010100001010011101011112111111121212122222122121222122212212221111121112221112222112212212111111111111111111", "positions_angstrom": [[0.484, 9.667, 12.062], [7.167, 9.563, 10.587], [1.63, 9.71, 10.918], [6.634, 8.382, 7.662], [6.003, 1.993, 12.964], [3.826, 2.789, 8.977], [8.753, 9.383, 10.817], [9.465, 2.589, 8.43], [0.504, 2.255, 7.966], [6.765, 6.615, 13.495], [1.458, 8.437, 9.92], [0.215, 10.23, 7.924], [6.405, 8.712, 11.706], [9.564, 5.928, 6.242], [6.926, 0.634, 10.955], [0.152, 10.073, 6.288], [3.725, 2.394, 14.133], [4.978, 3.919, 11.062], [8.408, 1.641, 5.993], [4.251, 2.934, 7.437], [5.741, 6.997, 7.664], [7.695, 10.582, 13.476], [5.97, 5.375, 7.585], [7.142, 5.053, 6.521], [5.825, 6.316, 11.077], [5.689, 0.572, 6.255], [8.088, 7.968, 7.119], [10.138, 7.206, 8.553], [8.938, 3.349, 11.311], [1.739, 5.462, 12.76], [6.224, 4.844, 10.601], [8.391, 1.663, 7.628], [3.728, 2.969, 10.589], [6.766, 9.087, 9.104], [2.854, 0.858, 6.301], [1.548, 0.157, 5.629], [4.211, 0.313, 5.585], [1.392, 0.621, 10.124], [0.467, 7.151, 9.925], [8.559, 2.258, 12.449], [4.42, 7.698, 12.941], [9.587, 10.457, 15.331], [2.28, 3.581, 10.937], [4.683, 4.481, 7.138], [8.481, 9.612, 14.52], [3.623, 9.142, 13.138], [2.631, 8.791, 14.334], [9.233, 2.456, 10.0], [3.076, 2.492, 6.376], [4.423, 1.49, 13.046], [1.19, 5.726, 10.102], [6.43, 4.784, 9.021], [10.057, 7.27, 11.29], [9.149, 4.119, 8.033], [5.927, 7.322, 12.368], [2.651, 0.53, 7.911], [3.017, 9.519, 11.672], [9.586, 7.378, 7.02], [9.504, 0.503, 5.595], [8.792, 3.213, 5.594], [6.974, 1.133, 5.404], [3.882, 1.638, 11.495], [6.045, 9.573, 6.749], [7.301, 1.207, 12.442], [5.433, 1.809, 7.292], [8.686, 4.574, 6.54], [10.326, 4.454, 16.268], [9.689, 8.712, 11.942], [1.281, 4.759, 11.424], [1.196, 0.878, 8.545], [7.639, 4.331, 11.234], [10.424, 8.464, 6.122], [7.913, 3.204, 20.71], [10.151, 4.112, 18.695], [2.242, 4.111, 18.158], [6.381, 5.123, 20.236], [9.941, 1.995, 22.501], [2.846, 7.455, 19.828], [4.515, 8.461, 20.702], [4.951, 3.316, 20.631], [0.865, 2.356, 18.523], [-0.227, 5.133, 20.357], [8.371, 7.321, 18.754], [6.353, 9.227, 20.118], [6.441, 5.774, 23.89], [4.058, 5.445, 15.507], [4.692, 9.726, 24.254], [9.426, 2.002, 17.573], [4.692, 8.358, 22.784], [1.684, 5.83, 20.31], [2.937, 4.523, 22.304], [6.441, 7.242, 22.495], [9.944, 4.523, 22.307], [9.94, 5.772, 23.893], [2.939, 1.994, 22.499], [8.441, 3.874, 17.343], [4.688, 4.476, 24.255], [1.194, 9.722, 24.256], [6.403, 7.019, 19.47], [9.94, 7.242, 22.5], [1.104, 3.366, 20.674], [1.193, 4.476, 24.267], [1.19, 1.665, 24.316], [8.191, 1.669, 24.315], [1.618, 1.607, 16.86], [8.187, 6.92, 24.314], [6.448, 4.521, 22.307], [4.692, 1.667, 24.308], [4.255, 5.732, 19.888], [4.691, 3.108, 22.783], [6.448, 9.771, 22.301], [9.854, 9.912, 20.18], [1.19, 8.357, 22.781], [1.19, 6.919, 24.314], [8.192, 8.359, 22.782], [1.004, 5.657, 17.492], [5.167, 10.982, 20.144], [-0.177, 6.654, 18.76], [8.034, 6.058, 17.229], [1.211, 8.601, 20.654], [9.941, 11.019, 23.887], [3.1, 10.707, 20.197], [7.981, 10.939, 19.873], [6.675, 4.03, 18.586], [2.943, 7.243, 22.499], [6.443, 11.022, 23.886], [9.943, 9.772, 22.3], [6.881, 9.003, 18.229], [6.579, 2.014, 19.734], [8.276, 8.501, 20.67], [1.19, 3.11, 22.79], [8.193, 3.112, 22.788], [2.94, 11.019, 23.886], [8.196, 4.477, 24.265], [0.814, 0.676, 19.71], [8.374, 5.817, 20.247], [2.94, 5.771, 23.891], [6.444, 1.993, 22.496], [3.07, 9.454, 18.77], [4.693, 6.919, 24.317], [8.194, 9.726, 24.257], [3.021, 4.112, 20.111], [2.94, 9.771, 22.299], [9.565, 9.159, 18.352], [7.846, 3.67, 15.513], [4.561, 10.418, 13.455], [9.042, 6.195, 14.82], [4.031, 2.573, 16.837], [2.59, 6.519, 14.435], [2.982, 2.028, 19.352], [0.947, 6.804, 15.801], [1.32, 9.337, 16.803], [0.058, 2.319, 14.924], [8.081, 10.623, 17.311], [9.145, 8.515, 13.442], [6.481, 1.572, 17.791], [5.314, 7.142, 17.068], [2.599, 7.0, 17.924], [10.276, 4.124, 11.741], [5.814, 4.312, 14.165], [7.547, 8.93, 15.596]]}, "notes_on_the_results": {"known_limit": "Where our DFT code holds a lanthanide's 4f shell in the core, it uses pslibrary's PAW files with an added f projector. That projector was set by agreement with VASP, so a repeat in VASP isn't wholly independent. "}, "run_times": ["melt and quench of 2 cells with the learned potential PET-MAD, 64 runs (161 atoms): 2,252 to 5,806 s each on 4 vCPUs (AMD EPYC, Intel Xeon).", "r²SCAN relaxation in our DFT code, 127 runs (161 atoms): 147 to 1,047 s each on 16 vCPUs (AMD EPYC, Intel Xeon).", "HSE06 single point in our DFT code, 4 runs (161 atoms): 501 to 868 s each on 16 vCPUs (AMD EPYC, Intel Xeon)."]}